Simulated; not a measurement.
{"formula": "LiGa4AlTe8", "space_group": "P-42m", "property": "Bader charges", "method": {"name": "r²SCAN+rVV10, with Bader's analysis of the density", "program": "our DFT code", "known_error": "In our tests on over 100 crystals, our DFT code's and VASP's mean charges of an element differed by 0.01 e in the median, and by about 0.3 e at most, in perchlorates, where our DFT code's match a calculation with all the electrons."}, "notes": ["Sites are numbered by element in the order of the structure's list, and are given only where an element's atoms differ by 0.05 e or more.", "A Bader charge is not an oxidation state: in a salt it's usually smaller, and in an alloy it also counts how the atoms share the space.", "Our own script averages the atoms' charges, and gives any maximum of the density on a bond between two like atoms of a non-metal or metalloid to those atoms.", "The values leave out spin–orbit coupling.", "The remaining notes are on the crystal's structure and ground state.", "Without spin–orbit coupling, a narrow gap in r²SCAN+rVV10 of a compound of Sb, Te, Hg or Tl can be too wide as well as too narrow."], "values": {"mean_charges_e": {"Li": 0.87, "Ga": 0.7, "Al": 1.96, "Te": -0.7}, "charges_of_unlike_sites_e": {"Te1": -0.79, "Te2": -0.61}, "mean_basin_volumes_Å3": {"Li": 3.9, "Ga": 18.2, "Al": 8.8, "Te": 42.9}}, "structure": {"cell": {"a": 5.918, "c": 12.246}, "sites": [["Li", "1a", 0, 0, 0], ["Ga", "4m", 0, 0.5, 0.2501], ["Al", "1b", 0.5, 0.5, 0.5], ["Te", "4n", 0.2317, 0.2317, 0.3871], ["Te", "4n", 0.2659, 0.2659, 0.8749]], "relaxed_in": "r²SCAN+rVV10", "starting_structure": "a calculated one, made by putting other elements into a structure from the Materials Project or the Crystallography Open Database and relaxing it with the learned potential PET-OMat"}, "ground_state": {"method": "r²SCAN+rVV10", "program": "our DFT code", "energy_above_hull_meV_per_atom": 19, "magnetic_order": "none"}, "run_times": {"this_property": ["Our DFT code, r²SCAN+rVV10 single point with Bader charges (14 atoms, 100 k-points): 59 s on 4 vCPUs (Intel Xeon)."]}}